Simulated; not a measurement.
{"formula": "CaIr2", "space_group": "P6_3/mmc", "property": "optical response and colour of a metal", "method": {"name": "r²SCAN", "program": "dft", "known_error": "In our tests on 21 metals, its reflectance near 633 nm missed the measured one by 4 percentage points in the median, but by 19 to 28 in copper, TiN and AuAl₂, and in an earlier test by 38 in VN."}, "notes": ["The spectrum is that of independent particles, without local fields or spin–orbit coupling. The free electrons' damping isn't calculated, but taken as 0.1 eV. The transitions between bands are smeared by 0.1 eV, and their lifetimes, which would smooth peaks and dips, are left out.", "A reflectance is a flat surface's at normal incidence, and the colour is that of its mirror reflection in daylight. They and ε are means over polarisations. The film is free-standing and has that mean ε, and the sunlight is AM1.5G. The sphere is far smaller than the wavelength, and a value for a range is a mean over photon energy.", "The lowest plasmon is taken as the first energy at which ε₁ rises through zero with an ε₂ under 2, or under 5 if that zero is sharp."], "caution": "The crystal's structure or ground state is in some doubt; see the notes after the results.", "values": {"unscreened_plasma_energy_of_free_electrons_eV": 4.4, "least_unscreened_plasma_energy_over_polarisations_eV": 4.32, "polarisation_of_plasmon_and_onset": "none, as they are those of the mean ε", "lowest_plasmon_eV": null, "interband_onset_eV": null, "reflectance_percent": {"450 nm": 62, "550 nm": 63, "633 nm": 63, "650 nm": 64}, "permittivity_at_633_nm": {"ε1": -6.3, "ε2": 28}, "interband_ε2": {"0.5 eV": 33, "0.75 eV": 34, "1 eV": 41, "1.25 eV": 45, "1.5 eV": 39, "2 eV": 27, "3 eV": 13, "5 eV": 6.5}, "plasmonic_quality_−ε1/ε2_at_633_nm": 0.22, "colour_CIELAB": {"L*": 83, "a*": 0, "b*": 1, "C*": 1}, "sunlight_absorbed_by_an_opaque_piece_percent": 37, "daylight_through_a_10_nm_film_percent": 17, "width_of_hyperbolic_range_eV": 0.0, "absorption_of_a_small_sphere_in_water_um2_per_um3": {"400 to 700 nm": 13, "700 to 1350 nm": 3.6}, "mean_interband_ε2_from_800_to_2500_nm": 39}, "structure": {"cell": {"a": 5.304, "c": 8.713}, "sites": [["Ca", "4f", "1/3", "2/3", 0.0687], ["Ir", "2a", 0, 0, 0], ["Ir", "6h", 0.8298, 0.6596, 0.25]], "relaxed_in": "r²SCAN", "starting_structure": "a calculated one from the Open Quantum Materials Database"}, "ground_state": {"method": "r²SCAN", "program": "dft", "energy_above_hull_meV_per_atom": 0, "magnetic_order": "none"}, "notes_on_the_results": {"notes": ["The free electrons' plasma energy is 4.40 eV (4.3 across c and 4.5 along c). The mean ε₁ first rises through zero at 0.73 eV, but with an ε₂ of 38 that is too damped to count as a plasmon. The mean ε has no plasmon up to 24 eV.", "Up to 8 eV, the mean ε₂ of the transitions between bands has a local peak of 46 at 1.3 eV. It is already over 1 at 0.3 eV, the lowest energy that is looked at, so no onset is given.", "At 633 nm, by axis, ε is −11 + 30i across c and 2.9 + 25i along c. Depending on the polarisation, it reflects 67% across c and 56% along c, a contrast of 11 points.", "The absorption of a small sphere of it in water has no strong, clear peak between 0.5 and 5 eV, but rises to 75 μm² per μm³ by 5 eV. The sphere's plasmon needs ε₁ near −3.5 and a small ε₂.", "From 1.36 eV to 2.51 eV, ε₁ is negative for one polarisation and positive for another, and that is the widest of several such stretches. But to count as hyperbolic it has to be larger in size than ε₂ in both, and no such range is 0.05 eV wide. Within that stretch it comes nearest at 1.80 eV, where ε is −11 + 37i across c and 6.3 + 24i along c.", "The remaining notes are on the crystal's structure and ground state.", "Learned potentials relaxed some other structures of this formula and put them higher, and DFT didn't calculate them, so one may still be lower."]}, "run_times": {"this_property": ["r²SCAN single point with independent-particle optics (12 atoms, 320 k-points, 213 bands, k·p interpolation between the k-points): 2.4 min on 4 vCPUs (Intel Xeon)."]}}